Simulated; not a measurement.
{"formula": "Sr2Rh3ZnGa4", "space_group": "P-4m2", "property": "relaxed structure and formation energy", "method": {"name": "r²SCAN", "program": "dft", "known_error": "On alloys and other crystals with few anions or none in our tests, it missed measured formation enthalpies by 0.05 eV per atom and volumes by 1.5% on average. Its competing phases and elements may have used any of our builds. Put on one zero, their energies agreed within 0.13 meV per atom in nine of ten, but about one magnetic run in fifty ended in another state."}, "notes": ["A learned potential took the relaxation's first steps, and DFT finished it. No distortion of lower symmetry was looked for, except any that an order of spins or orbitals brings, so the crystal may be unstable against one.", "The hull is built from a list of measured and predicted phases of these elements, in the same method. Most of those were relaxed by a learned potential and then loosely by DFT, which in a few left the potential's cell as it was.", "In our tests the cohesive energies of 22 transition metals missed by 0.4 eV per atom on average, and a compound carries its elements' errors in proportion.", "The states at the Fermi level are averaged over about 0.1 eV.", "A label such as Rh1 counts that element's sites, in the structure's order.", "The formation energy is relative to fcc Sr (ferromagnetic in r²SCAN, unlike the real metal; the moments lower that metal by about 8 meV per Sr atom), fcc Rh, hcp Zn and α-Ga.", "Our list of phases has no other structure of this formula, so none was compared."], "values": {"formation_energy_eV_per_atom": -0.603, "energy_above_hull_meV_per_atom": 82, "cohesive_energy_eV_per_atom": 3.88, "band_gap_eV": 0.0, "states_at_fermi_level_per_eV_per_atom": 0.51, "unenhanced_sommerfeld_coefficient_mJ_per_K2_per_mol_of_atoms": 1.19, "density_g_per_cm3": 7.14, "volume_Å3_per_atom": 19.27, "magnetic_order": "none", "dimensions_of_bonding": 3, "is_polar": false, "nearest_neighbours_Å": {"Rh–Ga": 2.51, "Zn–Ga": 2.54, "Sr–Ga": 3.3}, "neighbours": {"Sr": "8 Ga (4 at 3.30 and 4 at 3.37 Å), 6 Rh (4 at 3.33 and 2 at 3.35 Å) and 2 Zn at 3.35 Å", "Rh1": "4 Ga at 2.54 Å, 4 Zn at 3.06 Å and 4 Sr at 3.35 Å [distorted cuboctahedron]", "Rh2": "5 Ga (4 at 2.51 and 1 at 2.54 Å) and 4 Sr at 3.33 Å", "Zn": "4 Ga at 2.54 Å, 4 Rh at 3.06 Å and 4 Sr at 3.35 Å [distorted cuboctahedron]", "Ga1 and Ga2": "4 Rh at 2.51 Å, 4 Ga at 3.06 Å and 4 Sr at 3.37 Å", "Ga3": "3 Rh at 2.54 Å, 2 Zn at 2.54 Å and 4 Sr at 3.30 Å"}, "shortest_distances_of_other_pairs_Å": {"Rh–Rh": 3.98}, "lowest_mixture_of_other_formulas": [{"formula": "SrRh2Ga2", "space_group": "Fddd", "share_of_atoms": 0.672, "formation_energy_eV_per_atom": -0.768, "structure_is_from": "the Materials Project"}, {"formula": "SrGa2", "space_group": "P6/mmm", "share_of_atoms": 0.127, "formation_energy_eV_per_atom": -0.602, "structure_is_from": "the Materials Project"}, {"formula": "Sr4Zn51", "space_group": "R-3", "share_of_atoms": 0.108, "formation_energy_eV_per_atom": -0.219, "structure_is_from": "the Materials Project"}, {"formula": "SrRh2Ga3", "space_group": "Cmcm", "share_of_atoms": 0.094, "formation_energy_eV_per_atom": -0.736, "structure_is_from": "OQMD"}], "energy_above_that_mixture_meV_per_atom": 82}, "structure": {"cell": {"a": 4.328, "c": 10.288}, "sites": [["Sr", "2g", 0, 0.5, 0.2488], ["Rh", "1a", 0, 0, 0], ["Rh", "2g", 0, 0.5, 0.6237], ["Zn", "1b", 0.5, 0.5, 0], ["Ga", "1c", 0.5, 0.5, 0.5], ["Ga", "1d", 0, 0, 0.5], ["Ga", "2g", 0, 0.5, 0.8706]], "relaxed_in": "r²SCAN", "before_relaxation": {"source": "a calculated one from the Alexandria database", "space_group": "P-4m2", "cell": {"a": 4.333, "c": 10.525}, "sites": [["Sr", "2g", 0, 0.5, 0.2506], ["Rh", "1a", 0, 0, 0], ["Rh", "2g", 0, 0.5, 0.6261], ["Zn", "1b", 0.5, 0.5, 0], ["Ga", "1c", 0.5, 0.5, 0.5], ["Ga", "1d", 0, 0, 0.5], ["Ga", "2g", 0, 0.5, 0.8683]]}}, "notes_on_the_results": {"notes": ["No lower state came from starting with parallel or opposed spins."]}, "run_times": {"relaxation_and_ground_state": ["The learned potential PET-MAD, first guess at the structure, which DFT may not use (10 atoms): 11 s on 4 vCPUs (Intel Xeon).", "r²SCAN single point, 9 runs (10 atoms): from 18 s (200 k-points, light settings) to 55 s (192 k-points, spin-polarised, light settings) on 4 vCPUs (Intel Xeon), summing to 5.0 min.", "r²SCAN single point, 3 runs (20 atoms, spin-polarised, light settings): from 17 s (128 k-points) to 35 s (98 k-points) on 16 vCPUs, summing to 79 s.", "r²SCAN relaxation (10 atoms, 196 k-points, 4 steps): 46 s on 4 vCPUs (Intel Xeon).", "r²SCAN single point with band energies (10 atoms, 256 k-points, bands at 126 k-points): 20 s on 16 vCPUs (Intel Xeon).", "Together these used 50 vCPU-minutes."]}}